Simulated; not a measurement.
{"conductor": "NiSi (MnP type)", "space_group": "Pnma (62)", "shape": "a free-standing (100) film with both faces ending in Si that, as cut, lies 0.87 Å above the next layer, of Ni", "atoms_in_the_bare_cut's_repeat": "Ni10Si10", "nominal_thickness_nm_at_r²SCAN's_lattice": 1.28, "series": ["The (100) films of NiSi (MnP type) with both faces ending in Si that, as cut, lies 0.87 Å above the next layer, of Ni", "Conductors' bare films of about 1.15 nm in thickness"], "about": "The ballistic conductance counts the channels that are open along the current, with the atoms at rest. It's the most that this perfect periodic structure could pass, with ideal contacts, and isn't a resistivity: a real line conducts far less once it's longer than a mean free path, and roughness can scatter its surface's states most.", "method": "Plane-wave PAW DFT in VASP, in r²SCAN, PBEsol and RPBE, at 450 eV, with the datasets Si and Ni, about 15 Å of vacuum and no dipole correction. The structure is r²SCAN's, and in PBEsol and RPBE it's scaled evenly to that method's own bulk volume, without being relaxed again. The self-consistent run, which gives the work function, has a Gaussian smearing of 0.06 eV, and k-points that span 60 Å or more. In its fixed potential we took the bands and their slopes at 1038 k-points in r²SCAN, on a mesh that is 3 times as fine near the Fermi level. Our own script then continued each level linearly across its cell of that mesh, found the chemical potential at 300 K, and averaged the number of open channels over the electrons' energies. The bulk's values are calculated likewise, along the same direction. The nominal thickness is that of a layer that holds the conductor's atoms at the bulk's mean volume for an atom. The excess energy is at 0 K, over as much of the bulk crystal as its atoms make. 1 fΩ m² is 10⁻¹⁵ Ω m², and one quantum is 77.5 µS.", "structure_found_by": "It's a flat cut through the crystal. It keeps r²SCAN's bulk lattice along its plane, in the shortest repeat. PBEsol relaxed all its atoms, both as cut and from a shaken start with no symmetry. The shaken one ended no lower, to within 7 meV, so r²SCAN then relaxed the other. Longer repeats and other packings weren't searched, so it needn't be the lowest form, and a real film might reconstruct or break up. r²SCAN's relaxation has 0.1 eV of smearing, and k-points that span 40 Å or more. With those it also tried a start with parallel moments and one with mixed signs. No moment of 0.1 μB stayed that lowers the cell by 3 meV, so the final runs start with no spin.", "tests": "Our sums gave free electrons' exact conductance within 1% in one, two and three dimensions, but they can miscount at a node or a small gap, usually upwards, unless the mesh there is very fine. Several metals' bulk conductances are within about 1% of those that a second code, our DFT code, gave by another method, and CoSi's and CuAl2's within 3%. A finer mesh moved most tested bulks' by at most about 1%. In seven films, of Cu, Ru, Mo, NiAl, MoP, CoSi and NbAs, a cutoff of 600 eV, 5 Å more vacuum, denser k-points or a finer mesh for the bands moved r²SCAN's conductance by at most 1.1%, its excess energy by 0.4% and its work function by 0.03 eV (0.7%). ", "lab_check": "The conductance hasn't been checked against measurements. The work functions missed our check, on 24 clean faces of ten elements, in films of 1.5 nm or more, against Derry, Kern and Worth's recommended values (as arXiv:1902.07811 quotes them). On average r²SCAN's were 0.28 eV (5.9%) off, PBEsol's 0.20 eV (4.2%) and RPBE's 0.41 eV (8.7%), mostly too low, where our mark was 5%. Their changes between faces were 38 to 43% off, against a mark of 35%, though about 89% had the right sign.", "results": {"r²SCAN": {"ballistic_conductance_along": {"[010]": {"in_quanta_of_2e2_over_h_per_nm_of_width": 8.5, "per_area_of_the_cross_section_per_fOhm_m2": 0.515, "the_bulk's_per_fOhm_m2": 0.566, "over_the_bulk's": 0.909, "quanta_with_the_chemical_potential_shifted_by_eV": {"-0.2": 10.3, "-0.1": 9.95, "+0.1": 7.67, "+0.2": 8.59}, "conductivity_over_the_bulk's_if_all_states_had_one_lifetime": 0.576}, "[001]": {"in_quanta_of_2e2_over_h_per_nm_of_width": 6.52, "per_area_of_the_cross_section_per_fOhm_m2": 0.395, "the_bulk's_per_fOhm_m2": 0.502, "over_the_bulk's": 0.787, "quanta_with_the_chemical_potential_shifted_by_eV": {"-0.2": 6.32, "-0.1": 6.46, "+0.1": 5.43, "+0.2": 5.37}, "conductivity_over_the_bulk's_if_all_states_had_one_lifetime": 0.414}}, "density_of_states_at_the_chemical_potential_per_eV_and_atom_of_the_conductor": 0.414, "the_bulk's_density_of_states": 0.248, "work_function_eV": 4.95, "excess_energy_eV_per_atom": 0.272, "excess_energy_per_nominal_surface_J_m2": 2.34}, "PBEsol": {"lengths_scaled_by": 0.9976, "ballistic_conductance_along": {"[010]": {"in_quanta_of_2e2_over_h_per_nm_of_width": 8.63, "per_area_of_the_cross_section_per_fOhm_m2": 0.524, "the_bulk's_per_fOhm_m2": 0.577, "over_the_bulk's": 0.907, "quanta_with_the_chemical_potential_shifted_by_eV": {"-0.2": 10.4, "-0.1": 9.98, "+0.1": 7.94, "+0.2": 8.75}, "conductivity_over_the_bulk's_if_all_states_had_one_lifetime": 0.562}, "[001]": {"in_quanta_of_2e2_over_h_per_nm_of_width": 6.59, "per_area_of_the_cross_section_per_fOhm_m2": 0.4, "the_bulk's_per_fOhm_m2": 0.511, "over_the_bulk's": 0.783, "quanta_with_the_chemical_potential_shifted_by_eV": {"-0.2": 6.47, "-0.1": 6.57, "+0.1": 5.6, "+0.2": 5.63}, "conductivity_over_the_bulk's_if_all_states_had_one_lifetime": 0.412}}, "density_of_states_at_the_chemical_potential_per_eV_and_atom_of_the_conductor": 0.443, "the_bulk's_density_of_states": 0.258, "work_function_eV": 4.91, "excess_energy_eV_per_atom": 0.282, "excess_energy_per_nominal_surface_J_m2": 2.44}, "RPBE": {"lengths_scaled_by": 1.0158, "ballistic_conductance_along": {"[010]": {"in_quanta_of_2e2_over_h_per_nm_of_width": 8.38, "per_area_of_the_cross_section_per_fOhm_m2": 0.5, "the_bulk's_per_fOhm_m2": 0.563, "over_the_bulk's": 0.887, "quanta_with_the_chemical_potential_shifted_by_eV": {"-0.2": 10.2, "-0.1": 9.62, "+0.1": 7.76, "+0.2": 8.61}, "conductivity_over_the_bulk's_if_all_states_had_one_lifetime": 0.531}, "[001]": {"in_quanta_of_2e2_over_h_per_nm_of_width": 6.18, "per_area_of_the_cross_section_per_fOhm_m2": 0.368, "the_bulk's_per_fOhm_m2": 0.49, "over_the_bulk's": 0.752, "quanta_with_the_chemical_potential_shifted_by_eV": {"-0.2": 6.29, "-0.1": 6.16, "+0.1": 5.34, "+0.2": 5.62}, "conductivity_over_the_bulk's_if_all_states_had_one_lifetime": 0.39}}, "density_of_states_at_the_chemical_potential_per_eV_and_atom_of_the_conductor": 0.48, "the_bulk's_density_of_states": 0.276, "work_function_eV": 4.74, "excess_energy_eV_per_atom": 0.226, "excess_energy_per_nominal_surface_J_m2": 1.89}}, "agreement_on_the_conductance_per_area": {"[010]": {"range_across_methods_as_percent_of_their_mean": 5, "it_is": "below the bulk's in every method"}, "[001]": {"range_across_methods_as_percent_of_their_mean": 8, "it_is": "below the bulk's in every method"}}, "inside_the_film": {"about": "In r²SCAN. The shares of the conductance along [010] weigh each state by its projections on the atoms' spheres, which favour d orbitals.", "layers": 20, "spacings_of_the_top_layers_in_the_bulk_and_here_A": [[0.876, 0.801], [0.08, 0.075], [0.876, 0.772]], "percent_of_the_conductance_by_layer_from_the_top": [["Si", 2.9], ["Ni", 11.7], ["Ni", 9.1], ["Si", 1.9], ["Si", 2.0], ["Ni", 6.4], ["Ni", 7.3], ["Si", 1.5], ["Si", 1.3], ["Ni", 5.8], ["Ni", 5.8], ["Si", 1.3], ["Si", 1.5], ["Ni", 7.3], ["Ni", 6.4], ["Si", 2.0], ["Si", 1.9], ["Ni", 9.1], ["Ni", 11.7], ["Si", 2.9]]}, "structure_in_r²SCAN": {"repeat_A": [[3.3378, 0.0, 0.0], [0.0, 5.5713, 0.0]], "currents'_directions": {"[010]": [1.0, 0.0, 0.0], "[001]": [0.0, 1.0, 0.0]}, "atoms_A": [["Si", 2.503, 5.09, 7.623], ["Ni", 2.503, 1.69, 8.424], ["Ni", 0.834, 3.816, 8.499], ["Si", 0.834, 0.504, 9.271], ["Si", 2.503, 3.241, 10.056], ["Ni", 2.503, 1.053, 10.969], ["Ni", 0.834, 4.55, 11.022], ["Si", 0.834, 2.348, 11.883], ["Si", 2.503, 5.113, 12.644], ["Ni", 2.503, 1.745, 13.497], ["Ni", 0.834, 3.827, 13.603], ["Si", 0.834, 0.458, 14.456], ["Si", 2.503, 3.224, 15.217], ["Ni", 2.503, 1.021, 16.078], ["Ni", 0.834, 4.519, 16.131], ["Si", 0.834, 2.33, 17.044], ["Si", 2.503, 5.067, 17.829], ["Ni", 2.503, 1.756, 18.601], ["Ni", 0.834, 3.882, 18.676], ["Si", 0.834, 0.482, 19.477]]}, "run_times": ["r²SCAN relaxation of a bulk crystal, in VASP, 2 runs (8 atoms): 88 to 351 s each on 16 vCPUs (AMD EPYC).", "r²SCAN bands of a bulk crystal, in VASP (8 atoms): 718 s on 32 vCPUs (AMD EPYC).", "PBEsol relaxation of a bulk crystal, in VASP, which ended unfinished (8 atoms): 273 s on 16 vCPUs (AMD EPYC).", "PBEsol relaxation of a bulk crystal, in VASP (8 atoms): 122 s on 16 vCPUs (AMD EPYC).", "PBEsol bands of a bulk crystal, in VASP (8 atoms): 364 s on 32 vCPUs (AMD EPYC).", "RPBE relaxation of a bulk crystal, in VASP, which ended unfinished (8 atoms): 314 s on 16 vCPUs (AMD EPYC).", "RPBE relaxation of a bulk crystal, in VASP (8 atoms): 87 s on 16 vCPUs (AMD EPYC).", "RPBE bands of a bulk crystal, in VASP (8 atoms): 421 s on 32 vCPUs (AMD EPYC).", "PBEsol relaxation of a film, in VASP, 2 runs (20 atoms): 342 to 768 s each on 16 vCPUs (AMD EPYC).", "r²SCAN relaxation of a film, in VASP (20 atoms): 1,278 s on 16 vCPUs (Intel Xeon).", "r²SCAN single point of a film, in VASP, 2 runs (20 atoms): 683 to 1,224 s each on 16 vCPUs (AMD EPYC, Intel Xeon).", "r²SCAN bands of a film, in VASP (20 atoms): 13,247 s on 16 vCPUs (Intel Xeon).", "r²SCAN single point of a bulk crystal, in VASP (8 atoms): 217 s on 16 vCPUs (Intel Xeon).", "PBEsol bands of a film, in VASP (20 atoms): 6,783 s on 16 vCPUs (AMD EPYC).", "PBEsol single point of a bulk crystal, in VASP (8 atoms): 86 s on 16 vCPUs (Intel Xeon).", "RPBE bands of a film, in VASP (20 atoms): 8,034 s on 16 vCPUs (AMD EPYC).", "RPBE single point of a bulk crystal, in VASP (8 atoms): 93 s on 16 vCPUs (Intel Xeon)."]}